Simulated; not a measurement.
{"formula": "AgAsOSe", "space_group": "P2_1", "property": "band gap under pressure", "method": {"name": "r²SCAN, from cells of slightly less and more volume with the shape and atoms relaxed, at 0 K", "program": "dft", "known_error": "In our tests of r²SCAN on nine mostly stiff crystals without moments, the gap's dE/d ln V was on average 1.0 eV from the measured one and its dE/dP 7 meV per GPa, though a soft crystal's error per GPa can be many times that."}, "notes": ["The remaining notes are on the crystal's structure and ground state.", "r²SCAN puts Cu's and Ag's filled d levels too high, so such a compound's gap is typically 0.6 to 1.1 eV too narrow, and can close."], "caution": "Some of these results are doubtful; see the notes after them.", "values": {"gap_slope_with_pressure_meV_per_GPa": -41.7, "gap_slope_with_log_volume_eV": 0.84, "least_direct_gap_slope_with_log_volume_eV": 0.84, "hydrostatic_bulk_modulus_GPa": 20.1}, "structure": {"cell": {"a": 7.01, "b": 4.649, "c": 10.402, "beta": 85.66}, "sites": [["Ag", "2a", 0.0562, 0, 0.1519], ["Ag", "2a", 0.3672, 0.7095, 0.9792], ["As", "2a", 0.1462, 0.3317, 0.4536], ["As", "2a", 0.3756, 0.0815, 0.6857], ["O", "2a", 0.0808, 0.9606, 0.4734], ["O", "2a", 0.2772, 0.3701, 0.5947], ["Se", "2a", 0.1096, 0.9991, 0.8473], ["Se", "2a", 0.4339, 0.9205, 0.1997]], "relaxed_in": "r²SCAN", "starting_structure": "a calculated one from the Open Quantum Materials Database"}, "ground_state": {"method": "r²SCAN", "program": "dft", "energy_above_hull_meV_per_atom": 60, "band_gap_eV": 1.53, "magnetic_order": "none"}, "notes_on_the_results": {"notes": ["With 2% less and more volume (steps of 0.02 in ln V), and the shape and atoms relaxed, the pressure changes by +0.44 and −0.36 GPa, which is a bulk modulus of 20.1 GPa. Each 1% of volume changes a by −0.06%, b by 0.32% and c by 0.70%, and the angles too.", "The r²SCAN gap changes by −15 meV when squeezed and by +19 meV when stretched, so dE/d ln V is 0.84 eV and dE/dP is −41.7 meV per GPa.", "The gap stays direct, so the least direct gap has nearly the same slope.", "A slope of under 1 eV in the volume is within the method's error, so even its sign is unsure.", "The remaining notes are on the crystal's structure and ground state.", "The crystal's relaxation moved far from the starting structure."]}, "run_times": {"this_property": ["r²SCAN relaxation in a fixed cell, 9 runs (16 atoms, 120 k-points): from 24 s (5 steps) to 95 s (8 steps) on 16 vCPUs, summing to 8.7 min.", "r²SCAN single point with band energies, 3 runs (16 atoms, 32 k-points): from 7 s (bands at 33 k-points) to 22 s (bands at 46 k-points) on 16 vCPUs, summing to 47 s.", "Together these used 2.5 vCPU-hours."]}}